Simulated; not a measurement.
{"material": "Nb3B3C", "space_group": "Cmcm (63)", "method": "Plane-wave PAW DFT in our DFT code, on a perfect, fully ordered crystal, which may really be disordered, or stable only at another pressure or temperature. The main method, r²SCAN, relaxed it at 0 K within its space group, and searched its primitive cell for a lower electronic or magnetic state. Its Fermi surface is in r²SCAN, PBEsol, LAK (the meta-GGA of Lebeda, Aschebrock and Kümmel), HSE06 and r²SCAN with spin–orbit coupling, all from that structure and any moments, with no further search. Spin–orbit coupling is left out unless it's named. The interpolated bands were cut into sheets at a row of energies, for a thermal mean at 295 K, and Chambers's formula was summed over the electrons' semiclassical orbits on them, without magnetic breakdown. Except in any section on phonons, the scattering isn't calculated. Every state is assumed to have either the same mean free path λ or the same relaxation time, whose size then cancels from the weak-field Hall coefficient. In r²SCAN, PBEsol, LAK, HSE06 and r²SCAN with spin–orbit coupling the sheets are the program's coarser ones, since the run with the usual ones failed. The Hall tensors for assumed scattering in r²SCAN, PBEsol, LAK, HSE06 and r²SCAN with spin–orbit coupling, at 295 K, and any bands' parts of them, come instead from further runs, in which our own code summed the weak-field limit of Chambers's formula over the sheets' triangles, with no orbits. Those sheets were cut at the usual accuracy, though in LAK, HSE06 and r²SCAN with spin–orbit coupling without the program's optional refinement.", "definitions": "The Hall tensor R is that of E = (R B) × J, and is negative for electrons. Its mean is a third of its trace. The Hall density is 1/|eR|, from that mean, and counts the carriers only for a single round pocket. ρλ is the resistivity times an equal path, and its mean is that of the mean conductivity. The Hall mobility is the size of the mean R over the mean resistivity, so in an anisotropic metal it mixes directions. It's left out where the anisotropy is extreme, or puts it above the mobility for every choice of axes. The ballistic conductance is per area of the named plane. x lies along a, y in the plane of a and b, and z at right angles to both.", "tests": "Our tests, as shares of a Hall tensor's largest component (or of 0.5e-10 m³/C, if that is more), for assumed scattering: in the main method, finer meshes and sheets moved about 4,000 metals' tensors at 0 K by a median 0.3%, about one in 100 by over 10%, and the worst by 56%. Our own sum over the triangles stands in for the orbits where the usual sheets failed, where ρλ differs over tenfold between directions, or where the tensors at 0 and 295 K lie very far apart. In PBEsol, VASP with BoltzTraP2 repeated 131 cells of up to 8 atoms within a median 2.5% for equal paths and 5% for equal times, though a tenth were over about 20% off, and the worst 73%. The finer settings moved the mean transverse magnetoresistance at 100 T nm by a median 0.3% of itself and up to 20%, where it's over 0.001%. HSE06's k-mesh is twice as coarse as the others', and neither it nor the phonons' meshes were tested.", "lab_check": "Our Hall coefficients missed their lab check, which was fixed beforehand for equal paths. In 15 nonmagnetic compounds at room temperature, two of them silicides and none an aluminide, the main method's differed from the measured ones by a median 59%, with one sign wrong, and 5 of 14 elements' signs were wrong too. For equal times the compounds' differed by 57%, with no sign wrong. With the phonons' own scattering they differed by 39%, with no sign wrong, in the 14 that gave a value. Most of the measurements are of films or were read off figures, and three doubtful ones were left out. Other studies of three of our worst misses, which we looked for only afterwards, differ from those used by up to tenfold and lie nearer to ours, so these figures may overstate our errors up to twofold.", "doubts": ["Some of these results are doubtful; see the notes after them."], "with_the_phonons'_scattering": "Its phonons weren't calculated, so its stability is unchecked too.", "Hall_coefficient_at_295_K_for_assumed_scattering_1e-10_m3_C": {"r²SCAN": {"equal_mean_free_paths": {"field along a": -5.42, "field along b": -1.27, "field along c": -5.07, "mean": -3.92}, "equal_relaxation_times": {"field along a": -7.1, "field along b": -2.54, "field along c": -5.02, "mean": -4.89}}, "PBEsol": {"equal_mean_free_paths": {"field along a": -4.24, "field along b": -1.22, "field along c": -4.11, "mean": -3.19}, "equal_relaxation_times": {"field along a": -6.51, "field along b": -2.43, "field along c": -4.61, "mean": -4.52}}, "LAK": {"equal_mean_free_paths": {"field along a": -6.33, "field along b": -1.27, "field along c": -5.87, "mean": -4.49}, "equal_relaxation_times": {"field along a": -7.58, "field along b": -2.6, "field along c": -5.54, "mean": -5.24}}, "HSE06": {"equal_mean_free_paths": {"field along a": -6.46, "field along b": -1.49, "field along c": -5.9, "mean": -4.62}, "equal_relaxation_times": {"field along a": -7.36, "field along b": -2.54, "field along c": -5.1, "mean": -5.0}}, "r²SCAN with spin–orbit coupling": {"equal_mean_free_paths": {"field along a": -5.08, "field along b": -1.25, "field along c": -5.09, "mean": -3.81}, "equal_relaxation_times": {"field along a": -6.67, "field along b": -2.57, "field along c": -4.88, "mean": -4.71}}}, "its_mean_for_equal_paths": {"sign": "All 5 methods with a value have it negative, though they share that assumption.", "range_across_methods_1e-10_m3_C": 1.43, "as_percent_of_their_mean_size": 36.0}, "from_that_mean": {"r²SCAN": {"sign": "as of electrons", "Hall_density_1e22_per_cm3": 1.59, "Hall_density_per_atom": 0.167, "Hall_mobility_for_each_nm_of_path_cm2_V_s": 2.35}, "PBEsol": {"sign": "as of electrons", "Hall_density_1e22_per_cm3": 1.96, "Hall_density_per_atom": 0.205, "Hall_mobility_for_each_nm_of_path_cm2_V_s": 1.92}, "LAK": {"sign": "as of electrons", "Hall_density_1e22_per_cm3": 1.39, "Hall_density_per_atom": 0.146, "Hall_mobility_for_each_nm_of_path_cm2_V_s": 2.68}, "HSE06": {"sign": "as of electrons", "Hall_density_1e22_per_cm3": 1.35, "Hall_density_per_atom": 0.142, "Hall_mobility_for_each_nm_of_path_cm2_V_s": 2.76}, "r²SCAN with spin–orbit coupling": {"sign": "as of electrons", "Hall_density_1e22_per_cm3": 1.64, "Hall_density_per_atom": 0.172, "Hall_mobility_for_each_nm_of_path_cm2_V_s": 2.25}}, "by_band_in_r²SCAN_for_equal_paths": {"about": "The bands near the Fermi level, upwards in energy, but for those with next to no part. Two that a screw axis sticks together on a face of the zone count as one.", "bands": [{"percent_of_the_conductivity": 34.1, "part_of_the_mean_Hall_coefficient_1e-10_m3_C": 1.82}, {"percent_of_the_conductivity": 62.4, "part_of_the_mean_Hall_coefficient_1e-10_m3_C": -4.27}, {"percent_of_the_conductivity": 3.4, "part_of_the_mean_Hall_coefficient_1e-10_m3_C": -1.47}]}, "magnetoresistance": {"about": "The rise of the resistivity in a field, in % and to no finer than 0.001, for equal paths. It depends only on the field times the path. A mean is over fields and currents along x, y and z. These values have no lab check.", "transverse_mean": {"r²SCAN": {"100 T nm": 4.2, "1000 T nm": 93.0}, "PBEsol": {"100 T nm": 4.0, "1000 T nm": 90.0}, "LAK": {"100 T nm": 4.3, "1000 T nm": 95.0}, "HSE06": {"100 T nm": 4.1, "1000 T nm": 94.0}, "r²SCAN with spin–orbit coupling": {"100 T nm": 4.0, "1000 T nm": 93.0}}, "longitudinal_mean": {"r²SCAN": {"100 T nm": 2.1, "1000 T nm": 24.0}, "PBEsol": {"100 T nm": 2.1, "1000 T nm": 24.0}, "LAK": {"100 T nm": 2.1, "1000 T nm": 24.0}, "HSE06": {"100 T nm": 2.0, "1000 T nm": 23.0}, "r²SCAN with spin–orbit coupling": {"100 T nm": 1.9, "1000 T nm": 24.0}}, "in_r²SCAN_at_100_T_nm": {"field along x": {"current along x": 1.6, "current along y": 5.8, "current along z": 2.1}, "field along y": {"current along x": 4.3, "current along y": 3.0, "current along z": 3.8}, "field along z": {"current along x": 2.7, "current along y": 6.3, "current along z": 1.6}}}, "Fermi_surface": {"r²SCAN": {"rho_lambda_1e-16_ohm_m2": {"along a": 12.5, "along b": 38.9, "along c": 13.5, "mean": 16.7}, "mean_speed_1e5_m_s": 5.77, "ballistic_conductance_1e15_S_m2": {"(001)": 0.514, "(100)": 0.546, "(010)": 0.217, "(110)": 0.543, "(101)": 0.511, "(011)": 0.512, "(111)": 0.51}}, "PBEsol": {"rho_lambda_1e-16_ohm_m2": {"along a": 12.6, "along b": 38.0, "along c": 13.4, "mean": 16.6}, "mean_speed_1e5_m_s": 5.47, "ballistic_conductance_1e15_S_m2": {"(001)": 0.517, "(100)": 0.543, "(010)": 0.223, "(110)": 0.541, "(101)": 0.514, "(011)": 0.515, "(111)": 0.513}}, "LAK": {"rho_lambda_1e-16_ohm_m2": {"along a": 12.5, "along b": 39.5, "along c": 13.6, "mean": 16.8}, "mean_speed_1e5_m_s": 5.84, "ballistic_conductance_1e15_S_m2": {"(001)": 0.511, "(100)": 0.544, "(010)": 0.213, "(110)": 0.541, "(101)": 0.508, "(011)": 0.51, "(111)": 0.507}}, "HSE06": {"rho_lambda_1e-16_ohm_m2": {"along a": 12.4, "along b": 39.3, "along c": 13.6, "mean": 16.7}, "mean_speed_1e5_m_s": 6.63, "ballistic_conductance_1e15_S_m2": {"(001)": 0.511, "(100)": 0.547, "(010)": 0.213, "(110)": 0.544, "(101)": 0.51, "(011)": 0.509, "(111)": 0.509}}, "r²SCAN with spin–orbit coupling": {"rho_lambda_1e-16_ohm_m2": {"along a": 12.6, "along b": 39.9, "along c": 13.7, "mean": 16.9}, "mean_speed_1e5_m_s": 5.71, "ballistic_conductance_1e15_S_m2": {"(001)": 0.506, "(100)": 0.537, "(010)": 0.212, "(110)": 0.534, "(101)": 0.505, "(011)": 0.505, "(111)": 0.504}}}, "at_0_K": {"Hall_coefficient_1e-10_m3_C": {"r²SCAN": {"equal_mean_free_paths": {"field along a": -5.39, "field along b": -0.808, "field along c": -5.29, "mean": -3.83}, "equal_relaxation_times": {"field along a": -7.38, "field along b": -2.52, "field along c": -5.44, "mean": -5.11}}}, "largest_change_of_a_component_with_finer_meshes_and_sheets_in_r²SCAN": {"equal_mean_free_paths": {"1e-10_m3_C": 0.018, "percent_of_the_largest_component": 0.3}, "equal_relaxation_times": {"1e-10_m3_C": 0.015, "percent_of_the_largest_component": 0.2}}}, "copper_calculated_likewise": {"Hall_coefficient_at_295_K_1e-10_m3_C": {"with_the_phonons'_scattering": {"r²SCAN": -0.399, "PBEsol": -0.389, "RPBE": -0.477}, "equal_mean_free_paths": {"r²SCAN": -0.357, "PBEsol": -0.358, "LAK": -0.35, "HSE06": -0.375}, "equal_relaxation_times": {"r²SCAN": -0.452, "PBEsol": -0.453, "LAK": -0.444, "HSE06": -0.472}}, "transverse_magnetoresistance_at_100_T_nm_percent": {"r²SCAN": 0.027, "PBEsol": 0.027, "LAK": 0.027, "HSE06": 0.028}}, "structure_in_r²SCAN": {"conventional_cell": {"lengths_A": [3.2661, 28.6951, 3.1304], "angles_deg": [90.0, 90.0, 90.0]}, "primitive_vectors_A": [[1.6331, -14.3476, 0.0], [1.6331, 14.3476, 0.0], [0.0, 0.0, 3.1304]], "fractional_sites": [["Nb", 0.9532, 0.0468, 0.25], ["Nb", 0.0468, 0.9532, 0.75], ["Nb", 0.2874, 0.7126, 0.25], ["Nb", 0.7126, 0.2874, 0.75], ["Nb", 0.138, 0.862, 0.25], ["Nb", 0.862, 0.138, 0.75], ["B", 0.579, 0.421, 0.25], ["B", 0.421, 0.579, 0.75], ["B", 0.5155, 0.4845, 0.25], ["B", 0.4845, 0.5155, 0.75], ["B", 0.3876, 0.6124, 0.25], ["B", 0.6124, 0.3876, 0.75], ["C", 0.2123, 0.7877, 0.25], ["C", 0.7877, 0.2123, 0.75]]}, "notes_on_the_results": {"doubts": ["In r²SCAN its ρλ differs 3.1-fold between directions, so a polycrystal's Hall coefficient can lie far from this mean."]}, "run_times": ["r²SCAN relaxation of the crystal, with a search for lower electronic states, in our DFT code (14 atoms): 1,254 s on 32 vCPUs (Intel Xeon).", "r²SCAN Fermi sheets at 295 K, with their orbits in a magnetic field, in our DFT code, in which at least one calculation stopped for want of memory: 489 s on 16 vCPUs (AMD EPYC).", "r²SCAN Fermi sheets at 295 K, with their orbits in a magnetic field, in our DFT code (14 atoms): 111 s on 16 vCPUs (AMD EPYC 9R45).", "r²SCAN Fermi sheets at 0 K, with their orbits in a magnetic field, in our DFT code, 2 runs (14 atoms): 126 to 150 s each on 16 vCPUs (AMD EPYC, Intel Xeon).", "PBEsol Fermi sheets at 295 K, with their orbits in a magnetic field, in our DFT code, in which at least one calculation stopped for want of memory: 303 s on 16 vCPUs (Intel Xeon).", "PBEsol Fermi sheets at 295 K, with their orbits in a magnetic field, in our DFT code (14 atoms): 88 s on 16 vCPUs (AMD EPYC).", "LAK Fermi sheets at 295 K, with their orbits in a magnetic field, in our DFT code, in which at least one calculation stopped for want of memory: 366 s on 16 vCPUs (Intel Xeon).", "LAK Fermi sheets at 295 K, with their orbits in a magnetic field, in our DFT code (14 atoms): 117 s on 16 vCPUs (AMD EPYC).", "HSE06 Fermi sheets at 295 K, with their orbits in a magnetic field, in our DFT code, in which at least one calculation stopped for want of memory: 445 s on 16 vCPUs (AMD EPYC).", "HSE06 Fermi sheets at 295 K, with their orbits in a magnetic field, in our DFT code (14 atoms): 553 s on 16 vCPUs (Intel Xeon).", "r²SCAN with spin–orbit coupling Fermi sheets at 295 K, with their orbits in a magnetic field, in our DFT code, in which at least one calculation stopped for want of memory: 636 s on 16 vCPUs (Intel Xeon).", "r²SCAN with spin–orbit coupling Fermi sheets at 295 K, with their orbits in a magnetic field, in our DFT code (14 atoms): 698 s on 16 vCPUs (Intel Xeon).", "r²SCAN Fermi sheets at 295 K, for the sum over their triangles, in our DFT code (14 atoms): 1,065 s on 16 vCPUs (Intel Xeon).", "PBEsol Fermi sheets at 295 K, for the sum over their triangles, in our DFT code, 2 runs (14 atoms): 63 to 833 s each on 16 vCPUs (AMD EPYC, Intel Xeon).", "LAK Fermi sheets at 295 K, for the sum over their triangles, in our DFT code (14 atoms): 78 s on 16 vCPUs (AMD EPYC).", "HSE06 Fermi sheets at 295 K, for the sum over their triangles, in our DFT code (14 atoms): 899 s on 16 vCPUs (Intel Xeon).", "r²SCAN with spin–orbit coupling Fermi sheets at 295 K, for the sum over their triangles, in our DFT code (14 atoms): 472 s on 16 vCPUs (Intel Xeon)."]}